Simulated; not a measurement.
{"material": "amorphous SiO₂/largely crystalline HfO₂ with an oxide layer of 75% Sn and 25% Ag", "family": "dipole layers between amorphous silica and largely crystalline hafnia", "design": {"dopant": "Sn", "codopant": "Ag", "share": 25}, "added_cations_1e14_per_cm2": {"Ag": 1.81, "Sn": 5.44}, "method": "Learned potentials made this structure. NEP89 quenched the two films, and PET-MAD relaxed them, and then, with every mass set to 25 u, melted the middle of the stack at 5000 K, held it at 3200 K for 4.5 ps, cooled it to 1400 K in 9 ps and then to 100 K, and relaxed it. r²SCAN at 500 eV (PAW, Γ point, dipole correction) then relaxed it for up to 12 steps, towards 0.12 eV/Å. Atoms tagged 0 stayed where the potentials put them, and those tagged 2 moved as one body. The undoped stacks' and crystalline oxides' values were calculated beforehand in the DFT code, with the same PAW files. A threshold shift is the vacuum step of a blank, which is the same stack with a layer of HfO₂, less this stack's.", "check_against_measurements": "This method missed its check: for six elements, differences between mean shifts were 0.32 V off, where 0.25 was allowed and predicting no change gives 0.44. That supports a large change's direction, and not its size. The other quantities are unchecked. No measured shift was compared for Ag. No measured shift was compared for Sn.", "limits": "There is no silicon channel, gate metal or fixed charge, and the layer was put at the interface by hand. The potentials have no explicit long-range electrostatics. PET-MAD's energies favour large dipoles more than r²SCAN's do, so it probably exaggerates differences between layers. The slab's free faces can set its gap. The melt's height is fixed by an assumed volume for each oxide, which the added thickness mostly repeats.", "note": "This is one small glass. Its step scatters from glass to glass by 0.6 to 1.2 V, depending on the layer, so only the mean of many is a prediction. A state's shares are as the DFT code divides it among the atoms, and another division would give other shares.", "zero_of_the_shifts": "The blank only adds HfO₂ to HfO₂, which should shift nothing, yet its vacuum step lies 0.26 ± 0.05 V from that of the stack with no layer, for an unknown cause. So the zero of these shifts is unsure by about that much, and those from the blank were mostly more negative than the measured ones. This layer's mean shift is negative from the blank and positive from the stack with no layer, so the calculation doesn't show which way it moves a threshold.", "threshold_shift_of_all_cells_V": {"mean": -0.268, "standard_error": 0.071, "cells": 116, "mean_from_the_stack_with_no_layer": 0.018}, "r2SCAN": {"vacuum_step_hafnia_less_silica_eV": -0.973, "slab_gap_eV": 0.864, "highest_filled_state_shares": {"O": 0.4, "Si": 0.0, "Hf": 0.03, "Sn": 0.01, "Ag": 0.56}, "lowest_empty_state_shares": {"O": 0.58, "Si": 0.03, "Hf": 0.01, "Sn": 0.37, "Ag": 0.02}, "threshold_shift_V": -0.572, "largest_force_left_eV_per_angstrom": 0.118, "dopants": {"Ag": {"effective_coordination_number": 4.22, "oxygen_bond_angstrom": 2.372, "share_of_its_oxygens_on_Si": 0.0, "share_of_its_oxygens_on_Hf": 0.89}, "Sn": {"effective_coordination_number": 4.31, "oxygen_bond_angstrom": 1.987, "share_of_its_oxygens_on_Si": 0.6, "share_of_its_oxygens_on_Hf": 0.25}}, "Si_O_Si_bridges": 41, "oxygens_on_one_Si": 14, "O_O_bonds": 0}, "structure_from_the_learned_potentials": {"cell_angstrom": [10.5, 10.5, 29.0], "elements": "O Si Si Si O O O Si O O O O O O O Si O O Si Si O O Si O O Si O O Si O Si O Si O Si O O O Si O O O O O Si Si O O O Si O O O O Si O O Si O O O O O Si O Si O Si Si Si O O O O O Hf O Hf O O Hf Hf Hf Hf Hf O O O Hf O O O O Hf O Hf O O O O O O O O O O O O O Hf O Hf Hf O Hf Hf O O O O Hf Hf O O O Hf O O Hf O Hf Hf Hf O O O Hf O O O O Hf O O O Sn O Ag O O O O Sn O O Sn O Sn O Ag O Sn O Sn O", "tags": "111010100110101011000100100011101000011111101111011010101000010100111010111121111111212121222221221212221222122122211111211122211122221122122121111111111111111111111", "positions_angstrom": [[3.343, 5.659, 15.085], [5.781, 9.293, 10.078], [1.891, 8.678, 13.37], [6.634, 8.382, 7.36], [4.448, 0.442, 12.758], [3.826, 2.789, 8.675], [6.482, 8.988, 11.537], [9.465, 2.589, 8.128], [0.504, 2.255, 7.664], [9.088, 9.436, 13.187], [2.695, 8.252, 12.022], [0.215, 10.23, 7.622], [4.399, 8.42, 9.92], [9.564, 5.928, 5.94], [5.378, 0.376, 10.262], [0.152, 10.073, 5.986], [0.183, 3.326, 11.519], [6.663, 3.94, 11.296], [8.408, 1.641, 5.691], [4.251, 2.934, 7.135], [5.741, 6.997, 7.362], [2.902, 10.36, 10.657], [5.97, 5.375, 7.283], [7.142, 5.053, 6.219], [6.46, 6.533, 10.705], [5.689, 0.572, 5.953], [8.088, 7.968, 6.817], [10.138, 7.206, 8.251], [10.423, 1.959, 10.698], [0.555, 7.73, 13.33], [6.05, 5.044, 10.28], [8.391, 1.663, 7.326], [3.526, 3.539, 10.064], [6.766, 9.087, 8.802], [2.854, 0.858, 5.999], [1.548, 0.157, 5.327], [4.211, 0.313, 5.283], [1.084, 1.223, 9.813], [0.272, 7.364, 9.771], [10.434, 4.5, 14.918], [4.439, 4.828, 10.337], [2.966, 8.332, 14.52], [2.046, 4.126, 10.049], [4.683, 4.481, 6.836], [9.685, 8.062, 12.51], [2.909, 8.746, 10.51], [8.007, 3.019, 16.631], [9.22, 2.304, 9.677], [3.076, 2.492, 6.074], [3.286, 9.212, 15.826], [0.346, 5.911, 10.505], [6.43, 4.784, 8.719], [9.958, 8.262, 10.885], [9.149, 4.119, 7.731], [6.448, 4.007, 12.929], [2.651, 0.53, 7.609], [1.741, 8.094, 9.583], [9.586, 7.378, 6.718], [9.504, 0.503, 5.292], [8.792, 3.213, 5.292], [6.974, 1.133, 5.102], [3.71, 2.362, 11.159], [6.045, 9.573, 6.447], [4.097, 0.809, 11.198], [5.433, 1.809, 6.99], [8.686, 4.574, 6.238], [10.025, 0.829, 11.733], [9.124, 0.543, 13.01], [1.085, 4.663, 11.244], [1.196, 0.878, 8.243], [2.514, 2.521, 14.376], [10.424, 8.464, 5.82], [8.533, 2.237, 20.182], [8.029, 8.719, 16.621], [10.338, 2.501, 18.293], [10.274, 6.204, 19.759], [10.157, 1.208, 22.082], [3.088, 5.75, 19.949], [1.43, 2.052, 20.309], [8.449, 7.164, 20.078], [4.01, 5.175, 16.87], [8.413, 3.445, 18.532], [10.152, 0.938, 19.648], [6.471, 10.352, 19.94], [6.657, 4.987, 23.471], [1.382, 10.197, 13.624], [4.908, 8.939, 23.836], [6.016, 0.542, 15.146], [4.908, 7.571, 22.365], [9.444, 5.108, 18.364], [3.152, 3.736, 21.885], [6.657, 6.454, 22.076], [10.16, 3.736, 21.888], [10.156, 4.985, 23.474], [3.155, 1.207, 22.08], [8.841, 8.838, 18.419], [4.904, 3.689, 23.836], [1.409, 8.935, 23.837], [4.853, 6.808, 20.304], [10.156, 6.455, 22.081], [5.424, 2.881, 13.42], [1.409, 3.688, 23.848], [1.406, 0.878, 23.898], [8.407, 0.882, 23.896], [3.754, 9.476, 19.145], [8.403, 6.133, 23.895], [6.664, 3.734, 21.888], [4.908, 0.88, 23.89], [1.544, 7.27, 20.303], [4.907, 2.32, 22.364], [6.664, 8.984, 21.882], [1.715, 3.254, 18.424], [1.406, 7.57, 22.362], [1.406, 6.132, 23.895], [8.407, 7.572, 22.363], [2.079, 8.528, 18.625], [7.598, 0.997, 12.761], [1.267, 10.054, 19.741], [6.488, 0.57, 18.078], [2.867, 1.655, 18.175], [10.157, 10.232, 23.468], [3.045, 0.684, 19.858], [9.681, 1.421, 14.299], [1.948, 4.219, 16.714], [3.158, 6.456, 22.08], [6.659, 10.235, 23.467], [10.159, 8.984, 21.881], [4.97, 1.293, 20.326], [6.464, 6.471, 19.207], [8.444, 10.152, 20.058], [1.406, 2.323, 22.371], [8.409, 2.324, 22.369], [3.156, 10.232, 23.467], [8.412, 3.69, 23.846], [1.267, 4.786, 19.779], [6.918, 4.54, 19.257], [3.156, 4.984, 23.472], [6.66, 1.206, 22.077], [9.841, 10.422, 17.969], [4.908, 6.132, 23.898], [8.41, 8.938, 23.838], [6.323, 9.646, 16.677], [3.156, 8.984, 21.88], [5.894, 5.48, 13.339], [10.499, 7.613, 18.287], [1.306, 0.923, 15.277], [1.792, 5.031, 12.63], [5.504, 2.665, 18.317], [4.729, 3.354, 16.279], [5.655, 6.145, 17.479], [6.634, 8.628, 18.819], [3.676, 4.233, 18.823], [6.666, 7.125, 12.615], [6.249, 8.44, 14.083], [1.949, 9.161, 16.742], [1.916, 4.452, 14.548], [3.39, 0.336, 15.491], [8.972, 3.184, 14.976], [4.616, 8.705, 16.538], [10.428, 6.228, 16.391], [7.932, 3.834, 13.524], [6.223, 10.21, 13.252], [8.614, 6.912, 12.779], [4.48, 1.988, 14.877], [2.936, 6.67, 18.178]]}, "structure_after_r2SCAN": {"cell_angstrom": [10.5, 10.5, 29.0], "elements": "O Si Si Si O O O Si O O O O O O O Si O O Si Si O O Si O O Si O O Si O Si O Si O Si O O O Si O O O O O Si Si O O O Si O O O O Si O O Si O O O O O Si O Si O Si Si Si O O O O O Hf O Hf O O Hf Hf Hf Hf Hf O O O Hf O O O O Hf O Hf O O O O O O O O O O O O O Hf O Hf Hf O Hf Hf O O O O Hf Hf O O O Hf O O Hf O Hf Hf Hf O O O Hf O O O O Hf O O O Sn O Ag O O O O Sn O O Sn O Sn O Ag O Sn O Sn O", "tags": "111010100110101011000100100011101000011111101111011010101000010100111010111121111111212121222221221212221222122122211111211122211122221122122121111111111111111111111", "positions_angstrom": [[3.347, 5.491, 15.112], [5.836, 9.204, 10.103], [2.029, 8.282, 13.104], [6.634, 8.382, 7.36], [4.393, 0.242, 12.788], [3.826, 2.789, 8.675], [6.523, 8.868, 11.565], [9.465, 2.589, 8.128], [0.504, 2.255, 7.664], [9.289, 9.16, 13.198], [2.907, 7.829, 11.839], [0.215, 10.23, 7.622], [4.507, 8.293, 9.802], [9.564, 5.928, 5.94], [5.39, 0.268, 10.325], [0.152, 10.073, 5.986], [0.236, 3.168, 11.585], [6.742, 3.756, 11.234], [8.408, 1.641, 5.691], [4.251, 2.934, 7.135], [5.741, 6.997, 7.362], [2.92, 10.118, 10.636], [5.97, 5.375, 7.283], [7.142, 5.053, 6.219], [6.426, 6.374, 10.791], [5.689, 0.572, 5.953], [8.088, 7.968, 6.817], [10.138, 7.206, 8.251], [10.374, 1.863, 10.703], [0.681, 7.396, 13.186], [6.063, 4.893, 10.294], [8.391, 1.663, 7.326], [3.521, 3.401, 10.11], [6.766, 9.087, 8.802], [2.854, 0.858, 5.999], [1.548, 0.157, 5.327], [4.211, 0.313, 5.283], [1.052, 1.123, 9.841], [0.332, 7.224, 9.722], [10.435, 4.286, 14.78], [4.47, 4.64, 10.466], [2.991, 8.191, 14.362], [2.051, 4.008, 10.069], [4.683, 4.481, 6.836], [9.796, 7.808, 12.429], [3.013, 8.514, 10.379], [8.012, 2.608, 16.476], [9.221, 2.31, 9.681], [3.076, 2.492, 6.074], [3.108, 8.92, 15.793], [0.355, 5.776, 10.493], [6.43, 4.784, 8.719], [10.066, 8.147, 10.844], [9.149, 4.119, 7.731], [6.638, 3.699, 12.873], [2.651, 0.53, 7.609], [1.824, 7.884, 9.483], [9.586, 7.378, 6.718], [9.504, 0.503, 5.292], [8.792, 3.213, 5.292], [6.974, 1.133, 5.102], [3.627, 2.158, 11.153], [6.045, 9.573, 6.447], [4.067, 0.621, 11.206], [5.433, 1.809, 6.99], [8.686, 4.574, 6.238], [9.837, 0.742, 11.704], [9.183, 0.24, 13.056], [1.094, 4.533, 11.257], [1.196, 0.878, 8.243], [2.619, 2.36, 14.107], [10.424, 8.464, 5.82], [8.456, 1.734, 20.07], [7.961, 8.39, 16.57], [10.334, 2.07, 18.2], [10.255, 5.739, 19.733], [10.155, 0.728, 22.016], [3.059, 5.306, 19.93], [1.435, 1.62, 20.213], [8.423, 6.718, 20.006], [4.044, 4.941, 16.894], [8.401, 2.976, 18.444], [10.179, 0.492, 19.578], [6.598, 10.055, 19.978], [6.655, 4.506, 23.404], [1.495, 9.846, 12.979], [4.907, 8.458, 23.769], [5.792, 0.185, 15.222], [4.907, 7.09, 22.298], [9.445, 4.632, 18.339], [3.151, 3.256, 21.818], [6.655, 5.974, 22.01], [10.159, 3.256, 21.821], [10.155, 4.505, 23.407], [3.153, 0.727, 22.013], [8.85, 8.428, 18.343], [4.902, 3.209, 23.769], [1.408, 8.455, 23.77], [4.838, 6.346, 20.227], [10.154, 5.975, 22.014], [5.579, 2.598, 13.382], [1.407, 3.208, 23.781], [1.404, 0.398, 23.831], [8.405, 0.402, 23.83], [3.688, 9.043, 18.995], [8.402, 5.653, 23.828], [6.662, 3.254, 21.821], [4.906, 0.4, 23.823], [1.529, 6.81, 20.23], [4.906, 1.84, 22.297], [6.663, 8.504, 21.815], [1.722, 2.815, 18.342], [1.405, 7.09, 22.295], [1.404, 5.652, 23.828], [8.406, 7.092, 22.296], [2.009, 8.105, 18.571], [7.668, 0.662, 13.258], [1.264, 9.615, 19.729], [6.538, 0.248, 18.088], [2.908, 1.245, 18.124], [10.155, 9.752, 23.401], [3.058, 0.232, 19.795], [10.064, 1.103, 14.299], [1.928, 3.738, 16.553], [3.157, 5.976, 22.014], [6.658, 9.755, 23.4], [10.157, 8.504, 21.814], [4.97, 0.856, 20.277], [6.488, 6.076, 19.204], [8.545, 9.675, 20.018], [1.404, 1.843, 22.305], [8.407, 1.844, 22.302], [3.154, 9.751, 23.4], [8.41, 3.21, 23.779], [1.262, 4.338, 19.692], [6.943, 4.145, 19.145], [3.154, 4.504, 23.405], [6.659, 0.726, 22.01], [9.899, 9.968, 17.903], [4.907, 5.652, 23.831], [8.409, 8.458, 23.771], [6.238, 9.236, 16.833], [3.154, 8.503, 21.813], [6.23, 5.151, 13.466], [10.46, 7.158, 18.256], [1.565, 0.714, 14.319], [1.843, 4.88, 12.63], [5.526, 2.358, 18.399], [4.762, 3.1, 16.251], [5.696, 5.874, 17.429], [6.605, 8.302, 18.796], [3.665, 3.855, 18.715], [6.76, 6.862, 12.668], [6.255, 8.125, 14.094], [1.793, 8.642, 16.649], [1.939, 4.306, 14.537], [3.059, 0.105, 15.45], [9.045, 2.933, 14.923], [4.471, 8.476, 16.438], [10.495, 5.825, 16.437], [8.169, 3.332, 13.288], [6.146, 9.919, 13.336], [8.71, 6.677, 12.676], [4.599, 1.779, 14.872], [2.913, 6.254, 18.132]]}, "run_times": ["melt and quench of 2 cells with the learned potential PET-MAD, 64 runs (165 atoms): 2,189 to 5,012 s each on 4 vCPUs (AMD EPYC, Intel Xeon).", "r²SCAN relaxation, 127 runs (165 atoms): 136 to 1,533 s each on 16 vCPUs (AMD EPYC, Intel Xeon).", "HSE06 single point, 4 runs (165 atoms): 758 to 1,166 s each on 16 vCPUs (Intel Xeon)."]}